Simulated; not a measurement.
{"step": "Si• + HCl → Si–Cl + H", "site": "a dangling bond on Si, backed by two O and one Si", "place": "1.4 Å into the amorphous SiO₂ from interface 1, Si(110) under SiO₂", "stack": "SiO₂ on Si(110)", "series": ["a molecule that passivates one dangling bond and frees an H atom (at H123, a dangling bond on Si, backed by two O and one Si) in a stack of SiO₂ on Si(110), by the molecule", "the step X• + HCl → X–Cl + H (X is the site's own atom), at the dangling bonds in a stack of SiO₂ on Si(110)", "X• + HCl → X–Cl + H (X is the site's own atom), at the dangling bond that H123 leaves in a stack of SiO₂ on Si(110), and in stacks of the same bonding, by the channel's share of Ge"], "model": "The clean cell has 231 atoms and is 10.9 × 11.5 Å in the plane. It repeats 19 Å of Si and 12 Å of amorphous SiO₂, with no vacuum. In the plane the Si has r²SCAN's lattice constant (a = 5.444 Å). The film is one small, fully bonded network of about 2.3 g/cm³, which stands in for the glass. The channel's atoms with one, two and three bonds to O number 10, 1 and 0 at interface 1, and 10, 0 and 0 at interface 2. The cell is one of 48 networks that were annealed by switching bonds under a model of springs, with six H atoms on chosen sorts of site. The learned potential PET-MAD relaxed the lowest, and r²SCAN chose among eight for a low energy, a clean gap, a small field in the channel and a usual density. The cell was aged until 47 anneals and pushes with PET-MAD proposed nothing that r²SCAN put 0.01 eV lower. r²SCAN then relaxed its atoms and its period. A real interface has many local structures, and this is only one.", "method": "Plane-wave PAW DFT in our DFT code, with waves that fade out about a cutoff of 510 eV and end at 561, the one k-point (¼, ¼, ¼) and 0.01 eV of Gaussian smearing. A model of springs sketched routes for this step, with its possible partners and the sides from which they meet. PET-MAD and another learned potential followed those, and proposed 3 routes. The meta-GGA r²SCAN took a single point at each one's top, and relaxed the ends of each, with all atoms free in a fixed lattice. It ran a climbing-image nudged elastic band of five inner images on 2 of them, and the one with about the lowest top is given, with a preference for the named bonds and for low ends. The screened hybrid HSE06 then relaxed that route's ends and band again. The values in the double range-separated hybrid HISS and the long-range corrected hybrid LC-ωPBE are single points on HSE06's structures. The values in r²SCAN+rVV10 and the GGA RPBE are single points on r²SCAN's structures. The periodic images of each stage's fitted dipole are removed by this study's own model of layered dielectrics. Every functional's start, top and end were solved with a search for lower electronic states. This is one step at one site of one model, and another mechanism can be lower. The energies have no vibrations, tunnelling or temperature.", "known_errors": "Against 10 measured activation energies of H₂'s reaction with dangling bonds and of the H's loss, with zero-point terms, HSE06 was 0.35 eV off on average (16% of their size). That missed our marks, but beat predicting no change between like cases. The others' mean misses were: HISS 0.36 eV (17%), r²SCAN 0.39 eV (18%). At the Si and Ge of a channel, its barriers counted from H₂ in the gas were on average 0.33 eV too low (21%), and its energies to free an H atom 0.48 eV too high (18%). Some of the measured barriers count from H₂ dissolved in the oxide, which could move that first error by 0.1 eV (6%) either way. Those are all in Si, SiGe, SiC or SiO₂, and no other material's, passivant's or step's energy was checked. In 162 cases drawn at random, a wider search from another seed found a top over 0.1 eV lower in r²SCAN for 11, by up to 1.05 eV (65% of its barrier). In 124 cases, VASP's r²SCAN barrier on the same structures differed by 0.01 eV on average (0.9%). A site alone was relaxed once from the clean stack's structure, with no search for lower forms. ", "conventions": "The reaction energy is the end's less the start's. Each is this route's own local minimum, with the reactants or the products side by side, and their lowest form can lie well under it. Atoms keep their numbers in the clean stack, but for added ones and the site's own H, which follow those, and z runs across the layers. Each near atom is given in one periodic image, so a bond may cross the cell's edge. An IAO charge is an atom's charge in our DFT code's intrinsic atomic orbitals.", "bonds_in_HSE06": {"broken": ["Cl232–H233"], "formed": ["Si122–Cl232"]}, "barrier_eV": {"HSE06": 0.68, "HISS": 0.79, "LC-ωPBE": 0.88, "r²SCAN": 0.6, "r²SCAN+rVV10": 0.6, "RPBE": 0.49}, "reverse_barrier_eV": {"HSE06": 0.69, "HISS": 0.91, "LC-ωPBE": 1.07, "r²SCAN": 0.63, "r²SCAN+rVV10": 0.63, "RPBE": 0.35}, "reaction_energy_eV": {"HSE06": -0.01, "HISS": -0.12, "LC-ωPBE": -0.2, "r²SCAN": -0.03, "r²SCAN+rVV10": -0.03, "RPBE": 0.14}, "eV over the neutral dangling bond alone and HCl in the gas": {"start": {"HSE06": 0.64, "HISS": 0.56, "LC-ωPBE": 0.65, "r²SCAN": 0.39, "r²SCAN+rVV10": 0.1, "RPBE": 1.27}, "top": {"HSE06": 1.32, "HISS": 1.36, "LC-ωPBE": 1.53, "r²SCAN": 0.99, "r²SCAN+rVV10": 0.7, "RPBE": 1.76}, "end": {"HSE06": 0.63, "HISS": 0.45, "LC-ωPBE": 0.46, "r²SCAN": 0.36, "r²SCAN+rVV10": 0.07, "RPBE": 1.41}}, "eV over the neutral passivated site alone and a free H atom": {"start": {"HSE06": 0.14, "HISS": 0.21, "LC-ωPBE": 0.31, "r²SCAN": 0.0, "r²SCAN+rVV10": -0.07, "RPBE": 0.18}, "top": {"HSE06": 0.82, "HISS": 1.0, "LC-ωPBE": 1.19, "r²SCAN": 0.61, "r²SCAN+rVV10": 0.53, "RPBE": 0.67}, "end": {"HSE06": 0.13, "HISS": 0.09, "LC-ωPBE": 0.11, "r²SCAN": -0.02, "r²SCAN+rVV10": -0.1, "RPBE": 0.32}}, "reaction_energy_between_the_separated_parts_eV": {"HSE06": 0.5, "HISS": 0.35, "LC-ωPBE": 0.35, "r²SCAN": 0.39, "r²SCAN+rVV10": 0.17, "RPBE": 1.09}, "agreement_of_the_functionals": {"spread_of_the_barrier": "0.39 eV, or 57% of HSE06's barrier", "all_give_the_reaction_energy_one_sign": false}, "paths": {"HSE06": {"distance_along_it_angstrom": [0.0, 1.22, 2.71, 3.36, 4.97, 6.06, 7.07], "uncorrected_energy_eV": [0.0, 0.18, 0.08, 0.11, 0.68, 0.03, -0.01], "lengths_angstrom": {"Si122–Cl232": [3.31, 3.26, 3.3, 3.12, 2.2, 2.03, 2.03], "Cl232–H233": [1.33, 1.31, 1.3, 1.31, 1.52, 2.73, 2.8]}}, "r²SCAN": {"distance_along_it_angstrom": [0.0, 1.09, 2.59, 3.44, 4.84, 6.21, 7.09], "uncorrected_energy_eV": [0.0, 0.17, 0.08, 0.17, 0.6, -0.01, -0.02], "lengths_angstrom": {"Si122–Cl232": [3.34, 3.27, 3.32, 3.07, 2.24, 2.04, 2.04], "Cl232–H233": [1.34, 1.31, 1.3, 1.3, 1.5, 2.76, 2.7]}}}, "hydrogen's_vibrations_in_r²SCAN": {"moving_atoms_with_all_others_held": ["H233"], "harmonic_modes_per_cm": {"start": [651, 788, 2040], "top": [271, 491, 732], "end": [260, 288, 358]}, "note": "The top's unstable mode needs atoms that are held here, so it isn't among these, and the top's zero-point term keeps a mode too many.", "zero_point_energy_to_add_eV": {"barrier": {"H": -0.123, "D": -0.087}, "reverse_barrier": {"H": 0.036, "D": 0.026}, "reaction_energy": {"H": -0.16, "D": -0.113}}}, "rates": {"about": "Estimates as (kT/h) exp(−barrier/kT), with any zero-point term above, and with no entropy or tunnelling. They are for atoms that already lie as at that end, so the supply of a reactant isn't in them. A barrier under 0.15 eV has none, nor has a path with no top between its ends, or an end that is held or that lies over a dip. The isotope ratio is from the harmonic partition functions of the modes above. An error of 0.1 eV is a factor of 18 at 125 °C, and of 6 at 400 °C.", "forward at 125 °C": {"log10_per_second": {"HSE06": 5.9, "HISS": 4.5, "LC-ωPBE": 3.3, "r²SCAN": 6.9, "r²SCAN+rVV10": 6.9, "RPBE": 8.3}, "spread_in_decades": 5.0, "rate_over_that_with_D_for_every_moving_H": 2.2}, "forward at 400 °C": {"log10_per_second": {"HSE06": 9.0, "HISS": 8.2, "LC-ωPBE": 7.5, "r²SCAN": 9.6, "r²SCAN+rVV10": 9.6, "RPBE": 10.4}, "spread_in_decades": 2.9, "rate_over_that_with_D_for_every_moving_H": 1.4}, "reverse at 125 °C": {"log10_per_second": {"HSE06": 3.7, "HISS": 0.9, "LC-ωPBE": -1.1, "r²SCAN": 4.5, "r²SCAN+rVV10": 4.5, "RPBE": 8.0}, "spread_in_decades": 9.1, "rate_over_that_with_D_for_every_moving_H": 0.9}, "reverse at 400 °C": {"log10_per_second": {"HSE06": 7.7, "HISS": 6.1, "LC-ωPBE": 4.9, "r²SCAN": 8.2, "r²SCAN+rVV10": 8.2, "RPBE": 10.3}, "spread_in_decades": 5.4, "rate_over_that_with_D_for_every_moving_H": 0.9}}, "electrons_in_HSE06": {"gap of Si, eV": 1.13, "start": {"iao_charges": {"Cl232": -0.25, "H233": 0.25, "Si122": 1.01}, "hirshfeld_spins": {"Si122": 0.55, "Si113": 0.13}, "localised orbitals over the valence edge of Si": [{"eV": 0.07, "spin": "up", "filling": 1.0, "largest_shares": {"Si122": 0.42, "Si113": 0.16}}]}, "top": {"iao_charges": {"Cl232": -0.12, "H233": 0.03, "Si122": 1.16}, "hirshfeld_spins": {"H233": 0.31, "Si122": 0.21, "Cl232": 0.19, "Si113": 0.08}, "localised orbitals over the valence edge of Si": [{"eV": 0.65, "spin": "up", "filling": 1.0, "largest_shares": {"H233": 0.32, "Si122": 0.2, "Cl232": 0.18, "Si113": 0.09}}]}, "end": {"iao_charges": {"Cl232": -0.27, "H233": 0.01, "Si122": 1.3}, "hirshfeld_spins": {"H233": 0.77}}}, "ends_in_HSE06": {"start": [{"atom": "Cl232", "bonds_angstrom": {"H233": 1.335}}, {"atom": "H233", "bonds_angstrom": {"Cl232": 1.335}}, {"atom": "Si122", "bonds_angstrom": {"O228": 1.621, "O189": 1.629, "Si113": 2.341}, "bond_angles_degrees": [110.0, 110.0, 113.9]}], "end": [{"atom": "Cl232", "bonds_angstrom": {"Si122": 2.033}}, {"atom": "H233", "bonds_angstrom": {}}, {"atom": "Si122", "bonds_angstrom": {"O228": 1.604, "O189": 1.612, "Cl232": 2.033, "Si113": 2.309}, "bond_angles_degrees": [97.7, 104.0, 107.4, 111.9, 116.1, 117.3]}]}, "near_atoms_in_HSE06_angstrom": {"start": {"H233": [-0.8, -0.52, 0.15], "Cl232": [0.21, 0.22, -0.32], "O163": [-1.88, -1.25, 0.81], "O128": [1.57, -0.09, 2.41], "H129": [1.01, -0.05, 1.62], "O177": [-2.14, 1.9, -1.47], "O190": [-1.17, 2.89, 0.79], "O222": [2.78, 1.4, -1.03], "Si132": [-2.48, 2.37, 0.03], "Si139": [-3.02, -0.3, 1.54], "O194": [-3.09, 1.12, 0.83], "O191": [1.42, 3.17, 0.62], "Si122": [1.18, -2.1, -2.48], "Si130": [-2.18, -2.86, 0.6], "O228": [2.21, -0.89, -2.19], "Si154": [2.68, 0.64, -2.44], "O193": [-1.6, 0.06, -3.38], "O207": [-3.45, -0.36, -1.61], "O202": [-1.05, -3.86, 0.03], "O175": [-3.32, -2.85, -0.56], "O189": [1.82, -3.51, -1.98], "Si113": [0.55, -2.1, -4.73], "Si157": [2.68, -4.76, -2.54]}, "top, those over 0.1 Å from the start": {"H233": [0.0, 0.0, 0.0], "Cl232": [0.05, -1.05, -1.1], "O128": [1.47, 0.02, 2.03], "H129": [1.03, -0.81, 2.2], "O177": [-2.04, 1.81, -1.43], "O190": [-1.16, 2.77, 0.85], "O222": [2.68, 1.32, -1.01], "Si122": [1.36, -2.05, -2.56], "O228": [2.52, -0.93, -2.42], "O193": [-1.66, 0.07, -3.46]}, "end, those over 0.1 Å from the start": {"H233": [0.18, 0.49, -0.23], "Cl232": [-0.51, -1.79, -1.72], "O163": [-1.78, -1.22, 0.84], "O128": [1.55, -0.18, 2.17], "H129": [1.03, -0.32, 1.38], "O177": [-2.05, 1.82, -1.44], "O190": [-1.14, 2.74, 0.86], "Si122": [1.29, -2.11, -2.6], "Si130": [-2.09, -2.81, 0.63], "O193": [-1.7, 0.19, -3.55], "O202": [-1.01, -3.93, 0.18], "O175": [-3.21, -2.83, -0.57]}}, "other_routes_in_r²SCAN": ["Its top lies 0.00 eV over the given one's."], "run_times": ["r²SCAN relaxation in our DFT code (231 atoms): 48 s on 16 vCPUs (AMD EPYC).", "r²SCAN single point with a search for lower states in our DFT code, 5 runs (230 to 232 atoms): 91 to 334 s each on 16 vCPUs (AMD EPYC, Intel Xeon).", "sketches of the reaction's routes from a model of springs: 3 s on 2 vCPUs (Intel Xeon).", "searches for saddles and their ends with a learned potential, and not DFT (232 atoms): 29 s on one shared H100.", "r²SCAN single point in our DFT code, 3 runs (232 atoms): 56 to 115 s each on 16 vCPUs (AMD EPYC, Intel Xeon).", "r²SCAN relaxation of a reaction's end in our DFT code, 8 runs (230 to 232 atoms): 138 to 953 s each on 16 vCPUs (AMD EPYC, AMD EPYC 9755, Intel Xeon, Intel Xeon 6975P-C).", "search of the reaction's routes with the learned potential PET-MAD (232 atoms): 929 s on 16 vCPUs (AMD EPYC).", "r²SCAN elastic band in our DFT code, 2 runs (232 atoms): 3,189 to 6,331 s each on 16 vCPUs (AMD EPYC, Intel Xeon).", "r²SCAN single point with a search for lower states in our DFT code (231 atoms): 11 s on one H100.", "HSE06 relaxation in our DFT code (231 atoms): 241 s on 16 vCPUs (AMD EPYC).", "HSE06 single point with a search for lower states in our DFT code, 5 runs (231 to 232 atoms): 29 to 40 s each on one H100.", "HSE06 relaxation of a reaction's end in our DFT code, 3 runs (231 to 232 atoms): 17 to 22 s each on one H100.", "HSE06 elastic band in our DFT code (232 atoms): 226 s on one H100.", "HSE06 relaxation of a reaction's end in our DFT code (230 atoms): 15 s on one H200.", "HSE06 single point with a search for lower states in our DFT code (230 atoms): 33 s on one H200.", "HISS single point with a search for lower states in our DFT code, 5 runs (231 to 232 atoms): 45 to 59 s each on one H100.", "HISS single point with a search for lower states in our DFT code (230 atoms): 56 s on one H200.", "RPBE single point with a search for lower states in our DFT code, 5 runs (230 to 232 atoms): 56 to 249 s each on 16 vCPUs (AMD EPYC, AMD EPYC 9755, AMD EPYC 9R45, Intel Xeon).", "RPBE single point with a search for lower states in our DFT code (231 atoms): 9 s on one H100.", "r²SCAN+rVV10 single point with a search for lower states in our DFT code, 5 runs (230 to 232 atoms): 77 to 372 s each on 16 vCPUs (AMD EPYC, Intel Xeon).", "r²SCAN+rVV10 single point with a search for lower states in our DFT code (231 atoms): 10 s on one H100.", "LC-ωPBE single point with a search for lower states in our DFT code, 5 runs (231 to 232 atoms): 61 to 96 s each on one H100.", "LC-ωPBE single point with a search for lower states in our DFT code (230 atoms): 95 s on one H200.", "r²SCAN displacements of hydrogen in our DFT code, 3 runs (232 atoms): 384 to 777 s each on 16 vCPUs (Intel Xeon, Intel Xeon 6975P-C)."]}